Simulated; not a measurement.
{"formula": "Ba2Sn2Sb2As", "space_group": "C2/m", "property": "orbital make-up of the electronic states", "method": {"name": "r²SCAN+rVV10, with Löwdin's projections of the states", "program": "our DFT code", "known_error": "In our tests on 61 crystals, our DFT code and VASP agreed within 0.05 eV on a centre and 1 point on a share nine times in ten, but another choice of orbitals often changes a share by 10 to 60% of itself, and typically moves a centre by 0.1 eV, or by 0.3 for an early metal's d and 0.7 for a metal's p."}, "notes": ["Our DFT code projects the states on free atoms' orbitals, made orthogonal by Löwdin's method, and our own script averages over energy, so counts and shares are approximate.", "A shell's centre is the mean energy of the middle 80% of its filled states, over all its element's atoms, and its marks are the means around their 10% and 90% points. Its count includes its share of the bonds, so a formally empty shell has one too.", "Energies are from the Fermi level, and states are counted down to −17 eV. A shell may have gaps between its marks, so its centre is a mean and needn't be a level. Weight in a distant band can pull a mark far out, and the centre too.", "Densities of states are of both spins, and are converged to about 5%, except beside narrow peaks and in dips. Those at the Fermi level are averaged over about 0.1 eV, so beside a steep edge they take in its tail.", "The rest of the states lies in shells that aren't named, such as most elements' outer s, or in no orbital, as between the atoms. Most metals' empty p shells aren't projected on, so their neighbours' counts and shares take in part of that weight.", "The empty d shell of Ba is projected on for the shares, and not for the counts.", "The d shell of Ba is wide enough to take in part of the neighbours' states, so its weight at the Fermi level can be too high.", "These states are calculated without spin–orbit coupling, which would split Ba 5p, Sb 5p and Sn 5p."], "caution": "The crystal's structure or ground state is in some doubt; see the notes after the results.", "structure": {"cell": {"a": 13.2, "b": 4.241, "c": 9.568, "beta": 118.53}, "sites": [["Ba", "4i", 0.4537, 0, 0.7112], ["Sn", "4i", 0.2303, 0, 0.1198], ["Sb", "4i", 0.1661, 0, 0.647], ["As", "2a", 0, 0, 0]], "relaxed_in": "r²SCAN+rVV10", "starting_structure": "a calculated one from the Alexandria database"}, "values": {"filled_shells": {"Ba 5p": {"electrons_per_atom": 6.0, "centre_eV": -13.47, "lower_mark_eV": -13.7, "upper_mark_eV": -13.0}, "Sn 5s": {"electrons_per_atom": 1.6, "centre_eV": -6.9, "lower_mark_eV": -10.4, "upper_mark_eV": -2.0}, "Sn 5p": {"electrons_per_atom": 2.4, "centre_eV": null, "lower_mark_eV": null, "upper_mark_eV": -0.8}, "Sb 5s": {"electrons_per_atom": 1.7, "centre_eV": -8.59, "lower_mark_eV": -10.0, "upper_mark_eV": -5.0}, "Sb 5p": {"electrons_per_atom": 4.0, "centre_eV": -1.7, "lower_mark_eV": -4.8, "upper_mark_eV": -0.4}, "As 4s": {"electrons_per_atom": 1.7, "centre_eV": -10.11, "lower_mark_eV": -11.6, "upper_mark_eV": -6.2}, "As 4p": {"electrons_per_atom": 4.3, "centre_eV": -1.79, "lower_mark_eV": -5.2, "upper_mark_eV": -0.4}}, "states_at_the_fermi_level_per_eV_per_atom": 0.29, "mean_states_per_eV_per_atom_in_ranges_from_the_fermi_level": {"−1.5 to 0 eV": 0.74, "−0.3 to 0 eV": 0.61, "0 to 0.3 eV": 0.17, "0 to 1.5 eV": 0.26}, "shares_at_the_fermi_level_percent": {"Sb 5p": 42, "As 4p": 20, "Sn 5p": 14, "Ba 5d": 12, "Sn 5s": 8, "Sb 5s": 1, "As 4s": 1, "the rest": 3}, "states_at_the_fermi_level_per_eV_per_atom_of_its_element": {"Ba 5d": 0.12, "Sn 5s": 0.078, "Sn 5p": 0.14, "Sb 5s": 0.008, "Sb 5p": 0.43, "As 4s": 0.011, "As 4p": 0.41}}, "ground_state": {"method": "r²SCAN+rVV10", "program": "our DFT code", "energy_above_hull_meV_per_atom": 68, "magnetic_order": "none"}, "notes_on_the_results": {"notes": ["Part of Sn 5p lies far down, among the s bands, which pull its lower mark down to −9.2 eV, and can pull its centre too, which comes out at −3.31 eV, so neither is given as a value.", "Within 1.5 eV of the Fermi level the density of states, per eV and atom and averaged over about 0.1 eV, is highest (1.09) at the lower end of that range. Within 1.5 eV of the Fermi level it is lowest (0.13) at +0.25 eV.", "The remaining notes are on the crystal's structure and ground state.", "The crystal's relaxation moved far from the starting structure."]}, "run_times": {"this_property": ["Our DFT code, r²SCAN+rVV10 single point with density of states, 2 runs (7 atoms, 9×9×9 k-mesh, 17×17×17 k-mesh for the density of states): 1.8 to 2.5 min each on 16 vCPUs (AMD EPYC).", "Of these, the runs added for the analysis of the shells (methods run: r²SCAN+rVV10) used 29 vCPU-minutes.", "Of these, the runs added for the analysis of the Fermi level (methods run: r²SCAN+rVV10) used 40 vCPU-minutes.", "A calculation may also rest on runs that weren't added for it."]}}